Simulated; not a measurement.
{"formula": "CH10Cl3MnNO2", "space_group": "P2_1/c", "property": "relaxed structure and formation energy", "method": {"name": "r²SCAN+U+rVV10 (U = 1.7 eV on Mn)", "program": "dft", "known_error": "On molecular and organic crystals with hydrogen in our tests, none with a Hubbard U, it put 14 formation energies 0.1 eV per atom below their measured enthalpies, and made volumes 5% too small, on average. Its competing phases and elements may have used any of our builds. Put on one zero, their energies agreed within 0.13 meV per atom in nine of ten, but about one magnetic run in fifty ended in another state."}, "notes": ["The hull is built from a list of measured and predicted phases of these elements, in the same method. Most of those were relaxed by a learned potential and then loosely by DFT, which in a few left the potential's cell as it was.", "The energies of the metals with a U, and of O₂, F₂ and Cl₂, each have a shift that is fitted to measured formation enthalpies.", "The formation energy leaves out zero-point energy, which matters with so much hydrogen, and in our tests those of compounds rich in N–H bonds lay 0.06 to 0.19 eV per atom below their measured enthalpies.", "The groups are judged by their atoms' distances, and leave out bonds to metals.", "A label such as H1 counts that element's sites, in the structure's order.", "Our list of phases has no other structure of this formula, so none was compared.", "In our tests on oxides of divalent Mn or Ni, the gap in r²SCAN with a U was mostly too narrow, by up to 1.8 eV.", "r²SCAN+U+rVV10 can choose the wrong magnetic order, or give one to a crystal that really has none."], "structure": {"cell": {"a": 7.688, "b": 8.988, "c": 11.375, "beta": 90.06}, "sites": [["N", "4e", 0.0673, 0.1692, 0.2907], ["H", "4e", 0.0262, 0.6218, 0.2626], ["H", "4e", 0.0845, 0.1833, 0.9337], ["H", "4e", 0.1021, 0.6597, 0.6575], ["H", "4e", 0.1449, 0.086, 0.324], ["H", "4e", 0.0909, 0.6868, 0.0598], ["H", "4e", 0.1434, 0.235, 0.2377], ["H", "4e", 0.3195, 0.0099, 0.05], ["H", "4e", 0.297, 0.6694, 0.8759], ["H", "4e", 0.3389, 0.1744, 0.0917], ["H", "4e", 0.3222, 0.5229, 0.9485], ["Mn", "4e", 0.4659, -0.0045, 0.7513], ["C", "4e", 0.0159, 0.7402, 0.6161], ["O", "4e", 0.3334, 0.0721, 0.12], ["O", "4e", 0.3178, 0.5619, 0.8682], ["Cl", "4e", 0.238, 0.0861, 0.6103], ["Cl", "4e", 0.2383, 0.602, 0.3893], ["Cl", "4e", 0.4896, 0.2533, 0.3508]], "relaxed_in": "r²SCAN+U+rVV10 (U = 1.7 eV on Mn)", "before_relaxation": {"source": "a calculated one from the Materials Project", "space_group": "P2_1/c", "cell": {"a": 7.95, "b": 9.136, "c": 11.594, "beta": 91.96}, "sites": [["N", "4e", 0.0569, 0.161, 0.3016], ["H", "4e", 0.0298, 0.6076, 0.253], ["H", "4e", 0.056, 0.1776, 0.9331], ["H", "4e", 0.0835, 0.6443, 0.6893], ["H", "4e", 0.1204, 0.085, 0.3528], ["H", "4e", 0.1356, 0.72, 0.0857], ["H", "4e", 0.1459, 0.2088, 0.2503], ["H", "4e", 0.311, 0.012, 0.0545], ["H", "4e", 0.3145, 0.6746, 0.8779], ["H", "4e", 0.3333, 0.1726, 0.103], ["H", "4e", 0.3344, 0.5258, 0.9477], ["Mn", "4e", 0.4627, 0.0021, 0.7494], ["C", "4e", 0.0322, 0.7272, 0.6296], ["O", "4e", 0.3281, 0.0688, 0.1264], ["O", "4e", 0.3306, 0.5674, 0.8691], ["Cl", "4e", 0.2362, 0.0887, 0.6068], ["Cl", "4e", 0.2461, 0.5961, 0.3847], ["Cl", "4e", 0.4876, 0.249, 0.3445]]}}, "values": {"formation_energy_eV_per_atom": -0.885, "energy_above_hull_meV_per_atom": 24, "band_gap_eV": 4.74, "gap_is_direct": true, "least_direct_gap_eV": 4.74, "density_g_per_cm3": 1.94, "volume_Å3_per_atom": 10.92, "magnetic_order": "antiferromagnetic", "kind_of_order_is_decided_in_this_method": true, "net_moment_μB_per_formula_unit": 0.0, "covalent_groups_of_non_metals_per_formula_unit": {"CH6N": 1, "H2O": 2}, "dimensions_of_bonding": 1, "is_polar": false, "nearest_neighbours_Å": {"H–O": 0.98, "N–H": 1.03, "H–C": 1.08, "H–Cl": 2.11, "Mn–O": 2.21, "Mn–Cl": 2.51}, "neighbours": {"N": "3 H at 1.03 Å and 1 C at 1.48 Å", "H1": "1 N at 1.03 Å, facing 1 Cl at 2.18 Å (N–H···Cl 160°)", "H2, H3 and H5": "1 C at 1.08 to 1.09 Å", "H4": "1 N at 1.03 Å, facing 1 O at 1.95 Å (N–H···O 171°)", "H6": "1 N at 1.03 Å, facing 1 Cl at 2.28 Å (N–H···Cl 164°)", "H7, H8 and H10": "1 O at 0.98 Å, facing 1 Cl at 2.11 to 2.18 Å (O–H···Cl 160 to 177°)", "H9": "1 O at 0.98 Å, facing 1 Cl at 2.30 Å (O–H···Cl 147°)", "Mn": "2 O at 2.21 and 2.23 Å (88° apart) and 4 Cl (2 at 2.51, 1 at 2.53 and 1 at 2.54 Å) [MnO₂Cl₄ octahedron, angles 82 to 95°]", "C": "3 H (1 at 1.08 and 2 at 1.09 Å) and 1 N at 1.48 Å", "O1 and O2": "2 H at 0.98 Å (106° apart) and 1 Mn at 2.21 to 2.23 Å", "Cl1 and Cl2": "1 H at 2.11 to 2.18 Å (bonded to another atom) and 1 Mn at 2.51 Å", "Cl3": "2 Mn at 2.53 and 2.54 Å (126° apart)"}, "lowest_mixture_of_other_formulas": [{"formula": "NH4Cl", "space_group": "P-43m", "share_of_atoms": 0.333, "formation_energy_eV_per_atom": -0.687, "structure_is_from": "the Materials Project"}, {"formula": "MnCl2·4H2O", "space_group": "P2_1/c", "share_of_atoms": 0.278, "formation_energy_eV_per_atom": -1.215, "structure_is_from": "the Materials Project"}, {"formula": "MnCl2·H2O", "space_group": "Pnma", "share_of_atoms": 0.222, "formation_energy_eV_per_atom": -1.381}, {"formula": "CH4", "space_group": "I-43m", "share_of_atoms": 0.139, "formation_energy_eV_per_atom": -0.258, "structure_is_from": "the Materials Project"}, {"formula": "C", "share_of_atoms": 0.028}], "energy_above_that_mixture_meV_per_atom": 24}, "notes_on_the_results": {"notes": ["DFT reaches this structure both by itself and after a learned potential has taken the relaxation's first steps. No distortion of lower symmetry was looked for, except any that an order of spins or orbitals brings, so the crystal may be unstable against one.", "Through its 2 O and 4 Cl, Mn shares corners with 2 Mn (Mn–Cl–Mn 126°). That count leaves out N and C.", "The strongest bonds, judged by their lengths, form chains and separate CH₃NH₃ groups, and the shortest contact between those is H–O at 1.95 Å. Between atoms other than H it is N–O at 2.95 Å.", "The formation energy is relative to N₂ molecules, H₂ molecules, Mn's fitted energy, graphite, O₂'s fitted energy and Cl₂'s fitted energy.", "Occupations of the d shells' natural orbitals, out of 1 for each spin, with U = 1.7 eV on Mn: Mn, majority 1.00 × 3, 0.99 × 2 and minority 0.09 × 2, 0.02 × 3.", "The band gap is direct, at Γ. The valence bands are as high at the zone-boundary point k = (0, 0, 0.5), to within 0.01 eV. Here k is in the reciprocal axes of the conventional cell."]}, "run_times": {"relaxation_and_ground_state": ["The learned potential PET-OMat, first guess at the structure, which DFT may not use (72 atoms): 31 s on 4 vCPUs (AMD EPYC).", "r²SCAN+U+rVV10 single point, 18 runs (spin-polarised): from 14 s (72 atoms, 12 k-points, light settings) to 41 s (144 atoms, 8 k-points, light settings) on 16 vCPUs (AMD EPYC), summing to 7.6 min.", "r²SCAN+U+rVV10 relaxation, 4 runs (72 atoms, spin-polarised): from 50 s (8 k-points, 9 steps) to 2.0 min (60 k-points, 3 steps) on 16 vCPUs (AMD EPYC), summing to 5.0 min.", "r²SCAN+U+rVV10 single point with band energies, 2 runs (72 atoms, 60 k-points, spin-polarised): 2.2 min (bands at 16 k-points) and 3.6 min (bands at 55 k-points) on 16 vCPUs (AMD EPYC).", "Together these used 4.9 vCPU-hours."]}}